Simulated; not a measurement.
{"formula": "FePd14Al", "space_group": "P4/mmm", "property": "Bader charges", "method": {"name": "r²SCAN, with Bader's analysis of the density", "program": "our DFT code", "known_error": "In our tests on over 100 crystals, our DFT code's and VASP's mean charges of an element differed by 0.01 e in the median, and by about 0.3 e at most, in perchlorates, where our DFT code's match a calculation with all the electrons."}, "notes": ["Sites are numbered by element in the order of the structure's list, and are given only where an element's atoms differ by 0.05 e or more.", "A Bader charge is not an oxidation state: in a salt it's usually smaller, and in an alloy it also counts how the atoms share the space.", "Our own script averages the atoms' charges, and gives any maximum of the density on a bond between two like atoms of a non-metal or metalloid to those atoms.", "Electrons between the atoms, as in an electride, count as an atom's unless the density has a maximum there.", "The remaining notes are on the crystal's structure and ground state.", "r²SCAN puts the magnetic metals Cr, Fe and Co too low in energy beside many of their compounds, so one that has been made can seem unstable, most of all where that element is among its competing phases.", "r²SCAN can give a metal moments that are too large, or that the real one lacks, and can choose the wrong order."], "structure": {"cell": {"a": 5.523, "c": 7.705}, "sites": [["Fe", "1a", 0, 0, 0], ["Pd", "1b", 0, 0, 0.5], ["Pd", "1d", 0.5, 0.5, 0.5], ["Pd", "2e", 0, 0.5, 0.5], ["Pd", "2f", 0, 0.5, 0], ["Pd", "8r", 0.2501, 0.2501, 0.2416], ["Al", "1c", 0.5, 0.5, 0]], "relaxed_in": "r²SCAN", "starting_structure": "a calculated one from the Alexandria database"}, "values": {"mean_charges_e": {"Fe": 0.88, "Pd": -0.2, "Al": 1.86}, "charges_of_unlike_sites_e": {"Pd1": -0.03, "Pd2": -0.03, "Pd3": -0.05, "Pd4": -0.32, "Pd5": -0.24}, "mean_basin_volumes_Å3": {"Fe": 10.6, "Pd": 15.6, "Al": 6.6}}, "ground_state": {"method": "r²SCAN", "program": "our DFT code", "energy_above_hull_meV_per_atom": 22, "magnetic_order": "ferromagnetic"}, "run_times": {"this_property": ["Our DFT code, r²SCAN single point with Bader charges (16 atoms, 1,152 k-points, spin-polarised): 2.9 min on 16 vCPUs (Intel Xeon)."]}}